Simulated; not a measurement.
{"film": "Rh", "face": "Rh(211)", "precursor": "Rh(acac)3", "co_reactants": ["O2"], "abbreviations": {"Hacac": "acetylacetone (enol), C5H8O2", "acac": "acetylacetonate, C5H7O2"}, "about": "A calculated cycle of thermal atomic layer deposition (ALD), in growth on one face of the film itself, so it says nothing of nucleation on another material. Its values are calculated, and use a measurement only where they say so. The precursor and the process may never have been tried, and volatility wasn't calculated. * marks an adsorbed species, (g) a gas and (s) a solid. Formulas show which atoms are joined, and no multiple bonds.", "caveat": "In rev-vdW-DF2's tests of this slab with Cl, CO and an adatom, a finer k-mesh than the energies' moved an energy of adsorption by up to 0.02 eV (1.3%), a wider cell (where the site was the same) by 0.006 eV (0.4%), and more held layers by 0.03 eV (1.7%), where the percentages are of those energies' mean size. The clean slab has no moment in rev-vdW-DF2, but r²SCAN+rVV10 has a magnetic state that is 2 meV an atom lower, which isn't used.", "series": ["Thermal ALD on Rh(211) with O2, in which the metal's precursor changes", "Thermal ALD on Rh(211) from Rh(acac)3, in which the co-reactant changes", "Thermal ALD from Rh(acac)3 and O2, in which the film or its face changes"], "conditions": "Rh(acac)3 at 10 Pa for 2 s, then O2 at 100 Pa for 10 s, each followed by 5 s in vacuum.", "method": {"slab": "The slab was cut from the crystal at rev-vdW-DF2's lattice (a = 3.811 Å), and is 8.4 Å thick, with its lowest 50% of atoms held. It has (111) terraces three atoms wide, between (100) steps.", "dft": "Plane-wave PAW DFT in our DFT code. Each adsorbed fragment and each step was calculated alone on a slab about 11 to 14 Å wide. Learned potentials proposed poses and paths, and rev-vdW-DF2 gave the structures and the adsorbates' harmonic vibrations. r²SCAN+rVV10, optB88-vdW and RPBE are single points on those. optB88-vdW is close kin to rev-vdW-DF2, so their agreement shows little. RPBE has no dispersion, and can leave a molecule unbound on those structures, which acts as a false barrier to its landing, so its kinetics means little for bulky precursors. r²SCAN+rVV10 would make this slab a magnet, so for states with a moment it ran without spin, and rev-vdW-DF2's change with spin was added. ", "network": "The steps were listed by rule: the loss of each ligand, the scissions of small fragments, chosen transfers of H and of ligands, and the ways to volatile products. A step outside that list may be faster. A metal complex or silane that any of our cycles doses is taken only in the pose in which it lands, even where a step makes it on the face. Some have a form that is lower by 0.2 to about 2 eV, so such a step can be far too slow. A larger ligand breaks down only by the one or two routes that a rough search with the learned potential PET-MAD found easiest, and takes H in one order. That choice matters: for one Ru precursor, adding other cycles' carbon fragments cut the growth 7 to 600 times, and the precursor's own deposition thousands of times.", "rates": "Harmonic transition-state theory, on the adsorbates' own modes less a saddle's lowest, with those under 50 cm⁻¹ raised to that, and ideal gases with their full entropy. There's no tunnelling, and equivalent paths count once. Diffusion and a molecule's landing in its adsorbed state are assumed to have no barrier. An atom joins or leaves a solid, with no barrier, as a bare adatom. On a flat face a lone one usually lies well above the solid, so the last ligand may leave more easily at a real step or island. A metal atom can also do so with one of the face's O, as at a kink, and in a further run with one halogen. Either can give etching, which may or may not be real. Where DFT's layers of a compound film's own elements, or of Al or Zn, gather into islands, atoms also pass straight between those and the solids, which can speed etching as well as growth, though a step's values are a lone adatom's. Other atoms first have to leave theirs.", "simulation": "Our own mean-field rate equations, with 15 sites a nm² and nothing fitted to measurements, ran from the clean face for up to 100 cycles. Residues can go on building up for thousands, so even a growth that isn't marked as still changing may later fall, or stop. By-products never return, one with a metal, Si or B but no C or H leaves no faster than its vapour pressure in that functional allows (where it isn't also a reactant, and the calculated solids and 100 Pa of O2 can make it up; RPBE's is often many powers of ten above the others', and can give false etching), and the face keeps its structure. In a cycle, residues stay on top and block the face, and a solid that their chemical potentials favour is only noted. The precursor was also run by itself, on the steps that all its cycles on this face share, and once more with its metal's carbides, nitrides, oxides and phosphides free to grow and one atomic layer of the film within reach. Any carbon of its own can also become graphite, with no barrier, in a third such run, and in no other. In those three its own O, and its N except on a nitride, are crowded as its other fragments are. No other solid has a surface of its own, so the model can miss the growth of an oxide that ends a real window. The cycles ended sooner only where they repeated exactly, or were very slow to integrate. Any others are marked as still changing if their deposit varied by over 5% plus 0.005 atoms a nm² in the last 30, unless they swing. A swing's mean can depend on the time steps. Bare foreign adatoms that are under 1e-20 a site name no solid, unless the face also holds islands of them, or bare carbon chains.", "crowding": "A fragment's binding weakens as in DFT's layers of it, or of one with the same two or more atoms other than H, and steeply beyond the densest, which a small cell can make too sharp for a large ligand. Any other, and NH3, is raised by the layer's spreading pressure times its van der Waals footprint, and if it's volatile by at most its binding. Any attraction in DFT's layers is left out, unless single atoms gather into islands. A gas with a calculated vapour pressure counts as volatile above 1e-4 Pa, a sharp switch that can itself start or stop the growth. Only this cycle's own layers lend their curves, so another cycle on this face may crowd the same fragment differently. A molecule that may lie on top of the layer takes almost no room, so one that evaporates slowly can pile up past a layer. A metal complex's saddle is raised as its reactants are, and any other by the mean of its two sides. There are no hydrogen bonds between unlike species, so NH3 and H2O are hindered too much. In 5678 of our rev-vdW-DF2 calculations of a fragment or a saddle in a layer of another, made after this rule was chosen, the mean rise was 0.52 eV, and 0.80 eV by this rule, whose mean error was 0.50 eV (77% of the rises' mean size). 40% of those layers were of O, CO, Cl or F, and 75% on pure metals. A full layer can jam, since a step's products need their whole size in it, which can give a false lack of growth. Growth can be very sensitive to those sizes: making one residue 7% smaller cut one cycle's a hundredfold, and giving fragments that differ only in H their own sizes, in place of one, moved some onsets by over 200 K, in several functionals alike. The model also assumes that H crowds only H, that bare metal atoms crowd only each other, that a co-reactant's own O, N, halogen, Si, B, Al or Zn species crowd only each other (but for O beside a halide or oxide precursor), and that all the rest crowd each other. In DFT's layers those groups do crowd each other. The assumption stands in for a real layer's defects and for reactions on top of it, so the groups' amounts can add up to more than a real face holds. One further run has a single group. Where a layer was calculated in two cells, and its lone fragment binds more strongly in the wider one than in the narrower, that gain is left out, as is any smaller repulsion."}, "checks_against_measurements": ["This model missed our pass mark against published processes (70% of each outcome right, and temperatures within 50 K, better than guessing their median and 75% in order). So did an earlier version, whose cases guided its changes. It ran at its own doses, on flat faces, and is fitted to no case, but wasn't built blind to any. Growth counted, self-limited or not, at any temperature that the paper tried, unless one foreign solid stayed favoured. The figures are rev-vdW-DF2's. Its new cases are too few for a pass. Of 6 processes that grew the metal, it grew it in 3, but all of those are just old cases with one more dose. In 6 that grew an oxide or a nitride, it grew no metal, but nothing else either. For 7 precursors, its temperatures of decomposition were a mean 219 K from the published ones (42% of the absolute temperature; +162 K with its sign), or 120 K (23%; +40 K) if their carbon can become graphite, against 85 K for guessing their median. Many of the published ones are only upper bounds, and one is disputed. On the old cases, which are no test of the changes, it grew the metal in 19 of the 24 that did (RPBE in 4, and rev-vdW-DF2 in 2 if every adsorbate crowds every other), and wrongly in 3 of the 11 that didn't. It was off by 78 K (16%; +58 K) in 18 lowest reported temperatures of growth, against 47 K for guessing, and by 267 K (50%; +255 K) in 8 of decomposition, or 126 K (24%; +37 K) with graphite, against 86 K. Temperatures outside 50 to 650 °C count as those ends, and without graphite 9 of the 15 precursors didn't decompose below 650 °C. Most of the processes that grew the metal burn the ligands of Ru, Rh or Ir, and none confirms the model's growth from a chloride, or of a silicide or an aluminide.", "Against the tabulated enthalpies of 26 whole reactions of 12 precursors (halides, carbonyls and RuO₄), for each molecule of precursor, the mean absolute error was 1.57 eV (47% of the mean size) in rev-vdW-DF2, 1.59 (47%) in r²SCAN+rVV10, 1.94 (57%) in optB88-vdW and 1.76 (52%) in RPBE. Every one was too far uphill in every method, so the methods' spread doesn't show this error. VASP repeated three of them in all but RPBE, and was a further 0.05 to 0.36 eV uphill (2% to 13% of the error). In rev-vdW-DF2, 93 differences between them of over 0.3 eV (5.1 on average) were 15% off, and 95% had the right sign. So rev-vdW-DF2 missed our pass mark (0.5 eV and 15%). For 3 that burn two precursors' ligands, the mean absolute error was 5.53 eV (8.9% of the mean size) in rev-vdW-DF2, 4.46 (7.1%) in r²SCAN+rVV10, 5.67 (9.1%) in optB88-vdW and 4.88 (7.8%) in RPBE. So rev-vdW-DF2 missed our pass mark (the same).", "Against 15 barriers of small molecules on Ru, Rh, Ir and NiAl, derived from measurements (three are those of functionals that match molecular beams, one of them RPBE), the mean absolute error was 0.41 eV (46% of the mean size) in rev-vdW-DF2, 0.50 (55%) in r²SCAN+rVV10, 0.35 (39%) in optB88-vdW and 0.16 (18%) in RPBE. On average rev-vdW-DF2 put the 7 from the gas 0.56 eV (77%) too low, the 5 splittings on the surface 0.29 eV (31%) too low and the 3 recombinations 0.28 eV (22%) too high. In rev-vdW-DF2, 29 differences between them of over 0.2 eV (0.87 on average) were 58% off, and 86% had the right sign. So rev-vdW-DF2 missed our pass mark (0.2 eV and 25%, with differences under 50% off and 85% right in sign). RPBE met it. Trends between faces are barely tested. No measured case had a halogen, a precursor or a large ligand, or was on Mo or a silicide.", "Against 9 binding energies of H, O and small molecules on Ru, Rh and Ir, derived from measurements, the mean absolute error was 0.33 eV (29% of the mean size) in rev-vdW-DF2, 0.49 (43%) in r²SCAN+rVV10, 0.33 (29%) in optB88-vdW and 0.29 (25%) in RPBE. In rev-vdW-DF2, all of them were too strong. RPBE's error is mostly that of NH₃ and two alkanes, which it binds too weakly or not at all. In rev-vdW-DF2, 7 differences between them of over 0.2 eV (0.61 on average) were 25% off, and 100% had the right sign. So rev-vdW-DF2 missed our pass mark (0.2 eV and 25%, with differences under 50% off and 85% right in sign). Trends between faces are barely tested. No measured case had a halogen, a precursor or a large ligand, or was on Mo or a compound."], "this_network": {"fragments": 70, "steps": {"with a saddle": 132, "with no saddle on their lowest proposed path": 1, "with an estimated top": 2}, "layers": 11}, "how_steps_are_given": "Each functional's list is the reaction energy and the barrier (electronic, in eV), and log10 of the rate constant per second at 200, 300 and 400 °C. All are for the bare face, and count from reactants that lie apart, so crowding changes them. A rate is the constant times each reactant's coverage, and a landing's is for one site at its dose's pressure. The bonds and the prefactor are rev-vdW-DF2's, and the prefactor goes with the electronic barrier at 300 °C. The lists of fastest steps rank only scissions, chosen transfers and desorption, and not additions or most other reverse steps, which may be faster.", "cycle": {"simulation": "rev-vdW-DF2's at 275 °C", "outcome": "self-limited growth", "its last cycle's balance for each Rh atom, to two figures, without traces but with side reactions, which an endless supply of gas can make huge": "Rh(acac)3(g) + 11 O2(g) → Rh(s) + 7.2 CO2(g) + 7.8 CO(g) + 4.7 H2(g) + 5.8 H2O(g)", "route": "One closed route along that cycle's net flows, for one unit of Rh. Others run beside it, so its net reaction needn't be the balance.", "net": {"reaction": "Rh(acac)3(g) + 69/4 O2(g) → Rh(s) + 15 CO2(g) + 21/2 H2O(g)", "electronic energy, and free energy at 200, 300 and 400 °C with each gas at 1 bar, in eV": {"rev-vdW-DF2": [-70.64, -75.08, -76.05, -77.01], "r²SCAN+rVV10": [-69.47, -73.91, -74.88, -75.84], "optB88-vdW": [-70.33, -74.78, -75.74, -76.71], "RPBE": [-70.82, -75.26, -76.22, -77.19]}, "agreement": "The functionals agree on the sign at 300 °C, where they differ by up to 1.34 eV, or 2% of its mean size.", "by_other_methods": {"about": "Enthalpy at 298 K, partly from measurement. The gases and the solid's free atoms are in each method, in Gaussians, with rev-vdW-DF2's vibrations. The atoms condense by their elements' measured enthalpies of sublimation (CRC Handbook, 2000), and a compound forms from its elements in rev-vdW-DF2. It has no spin–orbit coupling, whose lowering of a heavy atom would put deposition further downhill. No rate or simulation uses it. Against the tabulated enthalpies of 12 reductions of gaseous halides and oxides by H₂, the mean absolute error was 0.46 eV (20% of the mean size) in ωB97M-V, 0.55 (23%) in ωB97M(2) and 0.35 (15%) in CCSD(T). So ωB97M-V missed our pass mark (0.5 eV and 15%). On the 26 reactions by which the slabs' methods were checked, the mean absolute error was 0.72 eV (21% of the mean size) in ωB97M-V, 0.85 (25%) in ωB97M(2) and 0.32 (9.4%) in CCSD(T). On the 3 that burn ligands, the mean absolute error was 1.68 eV (2.7% of the mean size) in ωB97M-V, 1.68 (2.7%) in ωB97M(2) and 0.32 (2.1%) in CCSD(T) (on the 1 that gave a value). No scored case had Rh or Ir.", "enthalpy_at_25_°C_eV": {"ωB97M-V": -74.57, "ωB97M(2)": -74.68}}}, "doses": [{"dose": "Rh(acac)3", "sum": "Rh(acac)3(g) + 33/2 O* → Rh(s) + 6 CO2(g) + 21/2 H2O(g) + 9 C*", "steps": [{"step": "Rh(acac)3(g) → Rh(acac)3*", "rev-vdW-DF2": [-2.83, 0.0, 3.6, 3.6, 3.5], "r²SCAN+rVV10": [-3.49, 0.0, 3.6, 3.6, 3.5], "optB88-vdW": [-2.98, 0.0, 3.6, 3.6, 3.5], "RPBE": [0.02, 0.02, -4.7, -4.6, -4.5]}, {"step": "Rh(acac)3* → Rh(CH3C(O)CHC(CH2)O)(acac)2* + H*", "rev-vdW-DF2": [-1.73, 0.41, 9.2, 9.6, 9.9], "r²SCAN+rVV10": [-2.12, 0.23, 11.2, 11.3, 11.3], "optB88-vdW": [-1.65, 0.62, 7.0, 7.8, 8.3], "RPBE": [-0.1, 1.32, -0.4, 1.7, 3.2], "bonds_at_the_saddle": "C–H 1.44 Å", "log10_prefactor": 13.2}, {"step": "Rh(CH3C(O)CHC(CH2)O)(acac)2* → Rh(acac)2* + CH3C(O)CHC(CH2)O*", "rev-vdW-DF2": [-0.88, 0.84, 6.5, 8.0, 9.0], "r²SCAN+rVV10": [-0.84, 1.09, 3.7, 5.7, 7.1], "optB88-vdW": [-0.67, 0.81, 6.7, 8.2, 9.2], "RPBE": [-1.24, 0.36, 11.6, 12.2, 12.6], "bonds_at_the_saddle": "Rh–O 2.71 Å", "log10_prefactor": 15.3}, {"step": "Rh(acac)2* → Rh(acac)* + acac*", "rev-vdW-DF2": [-0.3, 0.53, 7.8, 8.8, 9.5], "r²SCAN+rVV10": [-0.34, 0.5, 8.2, 9.1, 9.8], "optB88-vdW": [-0.27, 0.45, 8.8, 9.6, 10.2], "RPBE": [-0.4, 0.63, 6.8, 8.0, 8.8], "bonds_at_the_saddle": "Rh–O 3.05 Å", "log10_prefactor": 13.5}, {"step": "Rh(acac)* → Rh(CH3C(O)CHC(CH2)O)* + H*", "rev-vdW-DF2": [-0.56, 0.42, 9.5, 10.0, 10.4], "r²SCAN+rVV10": [-0.66, 0.42, 9.6, 10.1, 10.5], "optB88-vdW": [-0.5, 0.51, 8.6, 9.3, 9.8], "RPBE": [-0.29, 0.55, 8.2, 9.0, 9.5], "bonds_at_the_saddle": "C–H 1.44 Å", "log10_prefactor": 13.8}, {"step": "Rh(CH3C(O)CHC(CH2)O)* → Rh* + CH3C(O)CHC(CH2)O*", "rev-vdW-DF2": [0.36, 1.07, 2.0, 4.0, 5.3], "r²SCAN+rVV10": [0.38, 1.02, 2.5, 4.3, 5.7], "optB88-vdW": [0.37, 1.06, 2.1, 4.0, 5.4], "RPBE": [0.27, 1.01, 2.6, 4.5, 5.8], "bonds_at_the_saddle": "Rh–O 3.00 Å", "log10_prefactor": 13.3}, {"step": "acac* → CH3C(O)CHC(CH2)O* + H*", "rev-vdW-DF2": [-0.22, 0.56, 7.7, 8.5, 9.0], "r²SCAN+rVV10": [-0.31, 0.52, 8.1, 8.8, 9.3], "optB88-vdW": [-0.15, 0.68, 6.4, 7.4, 8.2], "RPBE": [0.04, 0.82, 4.9, 6.2, 7.1], "bonds_at_the_saddle": "C–H 1.45 Å", "log10_prefactor": 13.4}, {"step": "CH3C(O)CHC(CH2)O* → CH2C(O)CHC(CH2)O* + H*", "times": "3", "rev-vdW-DF2": [-0.23, 0.53, 8.3, 9.0, 9.6], "r²SCAN+rVV10": [-0.37, 0.48, 8.8, 9.4, 9.9], "optB88-vdW": [-0.19, 0.59, 7.7, 8.5, 9.2], "RPBE": [0.18, 0.84, 5.0, 6.4, 7.3], "bonds_at_the_saddle": "C–H 1.42 Å", "log10_prefactor": 13.7}, {"step": "CH2C(O)CHC(CH2)O* → CH2C(O)CHC(CH)O* + H*", "times": "3", "rev-vdW-DF2": [-0.08, 0.58, 8.1, 9.0, 9.6], "r²SCAN+rVV10": [-0.18, 0.55, 8.4, 9.3, 9.8], "optB88-vdW": [0.03, 0.69, 6.9, 8.0, 8.8], "RPBE": [0.11, 0.78, 6.0, 7.3, 8.1], "bonds_at_the_saddle": "C–H 1.61 Å", "log10_prefactor": 14.1}, {"step": "CH2C(O)CHC(CH)O* → CH2C(O)CHC(C)O* + H*", "times": "3", "rev-vdW-DF2": [-0.25, 0.59, 8.3, 9.2, 9.8], "r²SCAN+rVV10": [-0.29, 0.62, 8.0, 9.0, 9.6], "optB88-vdW": [-0.18, 0.69, 7.2, 8.3, 9.1], "RPBE": [-0.32, 0.57, 8.6, 9.4, 10.0], "bonds_at_the_saddle": "C–H 1.46 Å", "log10_prefactor": 14.4}, {"step": "CH2C(O)CHC(C)O* → CHC(O)CHC(C)O* + H*", "times": "3", "rev-vdW-DF2": [0.17, 0.86, 5.3, 6.6, 7.6], "r²SCAN+rVV10": [0.09, 0.85, 5.4, 6.7, 7.7], "optB88-vdW": [0.29, 0.99, 4.0, 5.6, 6.7], "RPBE": [0.39, 1.09, 2.9, 4.7, 6.0], "bonds_at_the_saddle": "C–H 1.61 Å", "log10_prefactor": 14.2}, {"step": "CHC(O)CHC(C)O* → CC(O)CHC(C)O* + H*", "times": "3", "rev-vdW-DF2": [-0.59, 0.54, 9.0, 9.8, 10.4], "r²SCAN+rVV10": [-0.66, 0.52, 9.1, 9.9, 10.4], "optB88-vdW": [-0.49, 0.62, 8.1, 9.0, 9.7], "RPBE": [-0.63, 0.51, 9.3, 10.0, 10.6], "bonds_at_the_saddle": "C–H 1.53 Å", "log10_prefactor": 14.5}, {"step": "CC(O)CHC(C)O* → CHC(C)O* + CCO*", "times": "3", "rev-vdW-DF2": [0.15, 1.38, 0.2, 2.7, 4.5], "r²SCAN+rVV10": [0.2, 1.6, -2.2, 0.8, 2.8], "optB88-vdW": [0.11, 1.29, 1.1, 3.5, 5.1], "RPBE": [-0.28, 1.0, 4.3, 6.1, 7.3], "bonds_at_the_saddle": "C–C 1.95 Å", "log10_prefactor": 14.8}, {"step": "CHC(C)O* → CCO* + CH*", "times": "3", "rev-vdW-DF2": [-0.44, 0.91, 4.3, 5.9, 7.1], "r²SCAN+rVV10": [-0.55, 0.96, 3.8, 5.5, 6.7], "optB88-vdW": [-0.31, 1.03, 3.0, 4.9, 6.2], "RPBE": [-0.28, 1.11, 2.2, 4.2, 5.6], "bonds_at_the_saddle": "C–C 1.88 Å", "log10_prefactor": 13.9}, {"step": "CCO* → CO* + C*", "times": "6", "rev-vdW-DF2": [-0.96, 0.45, 8.7, 9.5, 10.1], "r²SCAN+rVV10": [-1.08, 0.47, 8.5, 9.4, 10.0], "optB88-vdW": [-0.93, 0.45, 8.7, 9.5, 10.1], "RPBE": [-1.0, 0.44, 8.8, 9.6, 10.2], "bonds_at_the_saddle": "C–C 1.90 Å", "log10_prefactor": 13.5}, {"step": "CH* → C* + H*", "times": "3", "rev-vdW-DF2": [-0.16, 0.72, 6.8, 7.9, 8.7], "r²SCAN+rVV10": [-0.24, 0.72, 6.8, 7.9, 8.7], "optB88-vdW": [-0.09, 0.81, 5.8, 7.1, 8.0], "RPBE": [-0.11, 0.77, 6.2, 7.5, 8.3], "bonds_at_the_saddle": "C–H 1.37 Å", "log10_prefactor": 14.2}, {"step": "Rh* → Rh(s)", "reaction_energy_eV": {"rev-vdW-DF2": -0.4, "r²SCAN+rVV10": -0.39, "optB88-vdW": -0.38, "RPBE": -0.34}}, {"step": "CO* + O* → CO2*", "times": "6", "rev-vdW-DF2": [0.62, 1.23, -1.0, 1.3, 2.9], "r²SCAN+rVV10": [0.47, 1.14, -0.1, 2.0, 3.5], "optB88-vdW": [0.7, 1.29, -1.7, 0.7, 2.4], "RPBE": [1.05, 1.63, -5.2, -2.2, -0.1], "bonds_at_the_saddle": "C–O 1.89 Å", "log10_prefactor": 12.1}, {"step": "CO2* → CO2(g)", "times": "6", "rev-vdW-DF2": [0.69, 0.69, 9.2, 10.5, 11.4], "r²SCAN+rVV10": [1.05, 1.05, 5.5, 7.4, 8.7], "optB88-vdW": [0.61, 0.61, 10.0, 11.2, 11.9], "RPBE": [-0.37, 0.0, 13.0, 13.1, 13.1], "log10_prefactor": 16.6}, {"step": "H* + O* → OH*", "times": "21", "rev-vdW-DF2": [-0.11, 0.82, 5.0, 6.4, 7.4], "r²SCAN+rVV10": [-0.13, 0.86, 4.5, 6.1, 7.1], "optB88-vdW": [-0.13, 0.88, 4.3, 5.9, 7.0], "RPBE": [-0.14, 0.95, 3.6, 5.3, 6.5], "bonds_at_the_saddle": "O–H 1.46 Å", "log10_prefactor": 13.6}, {"step": "2 OH* → H2O* + O*", "times": "21/2", "rev-vdW-DF2": [0.6, 0.68, 6.3, 7.4, 8.1], "r²SCAN+rVV10": [0.72, 0.75, 5.6, 6.7, 7.6], "optB88-vdW": [0.62, 0.68, 6.3, 7.3, 8.1], "RPBE": [0.54, 0.8, 5.0, 6.3, 7.2], "bonds_at_the_saddle": "O–H 1.30 Å, H–O 1.16 Å", "log10_prefactor": 13.3}, {"step": "H2O* → H2O(g)", "times": "21/2", "rev-vdW-DF2": [0.65, 0.65, 8.3, 9.4, 10.0], "r²SCAN+rVV10": [0.8, 0.8, 6.8, 8.1, 8.9], "optB88-vdW": [0.65, 0.65, 8.3, 9.3, 10.0], "RPBE": [0.23, 0.23, 12.8, 13.0, 13.1], "log10_prefactor": 15.1}]}, {"dose": "O2", "sum": "69/4 O2(g) + 9 C* → 9 CO2(g) + 33/2 O*", "steps": [{"step": "O2(g) → O2*", "times": "69/4", "rev-vdW-DF2": [-2.22, 0.0, 5.2, 5.1, 5.1], "r²SCAN+rVV10": [-2.15, 0.0, 5.2, 5.1, 5.1], "optB88-vdW": [-2.24, 0.0, 5.2, 5.1, 5.1], "RPBE": [-1.64, 0.0, 5.2, 5.1, 5.1]}, {"step": "O2* → 2 O*", "times": "69/4", "rev-vdW-DF2": [-2.45, 0.23, 10.8, 11.2, 11.5], "r²SCAN+rVV10": [-2.6, 0.33, 9.7, 10.3, 10.7], "optB88-vdW": [-2.46, 0.2, 11.1, 11.4, 11.7], "RPBE": [-2.34, 0.22, 10.9, 11.3, 11.6], "bonds_at_the_saddle": "O–O 1.72 Å", "log10_prefactor": 13.2}, {"step": "C* + O* → CO*", "times": "9", "rev-vdW-DF2": [-0.45, 1.25, -0.7, 1.6, 3.3], "r²SCAN+rVV10": [-0.34, 1.33, -1.5, 1.0, 2.7], "optB88-vdW": [-0.59, 1.19, 0.0, 2.2, 3.7], "RPBE": [-0.75, 1.32, -1.4, 1.0, 2.8], "bonds_at_the_saddle": "C–O 2.04 Å", "log10_prefactor": 12.7}, {"step": "CO* + O* → CO2*", "times": "9", "values": "as above"}, {"step": "CO2* → CO2(g)", "times": "9", "values": "as above"}]}]}, "competing_reactions": {"fastest_steps_of_each_reactant_and_ligand": {"Rh(acac)3*": [{"step": "Rh(acac)3* → Rh(CH3C(O)CHC(CH2)O)(acac)2* + H*", "values": "as above"}, {"step": "Rh(acac)3* + O* → Rh(CH3C(O)CHC(CH2)O)(acac)2* + OH*", "rev-vdW-DF2": [-1.84, 1.08, 2.5, 4.1, 5.2], "r²SCAN+rVV10": [-2.25, 0.91, 4.4, 5.6, 6.5], "optB88-vdW": [-1.78, 1.3, 0.2, 2.2, 3.6], "RPBE": [-0.23, 2.37, -11.2, -7.2, -4.4], "bonds_at_the_saddle": "C–H 1.48 Å, H–O 1.45 Å", "log10_prefactor": 13.6}, {"step": "Rh(acac)3* → Rh(acac)2* + acac*", "note": "Its top is the highest of several saddles.", "rev-vdW-DF2": [-2.4, 1.03, 2.1, 3.8, 5.0], "r²SCAN+rVV10": [-2.65, 0.88, 3.7, 5.1, 6.2], "optB88-vdW": [-2.17, 1.08, 1.5, 3.4, 4.7], "RPBE": [-1.37, 2.02, -8.5, -5.0, -2.4], "bonds_at_the_saddle": "Rh–O 2.10 Å", "log10_prefactor": 12.8}, {"step": "Rh(acac)3* → Rh(acac)3(g)", "rev-vdW-DF2": [2.83, 2.83, -9.1, -3.9, -0.2], "r²SCAN+rVV10": [3.49, 3.49, -16.1, -9.7, -5.2], "optB88-vdW": [2.98, 2.98, -10.8, -5.2, -1.4], "RPBE": [-0.02, 0.0, 13.0, 13.1, 13.1], "log10_prefactor": 21.0}], "O2*": [{"step": "O2* → 2 O*", "values": "as above"}, {"step": "O2* → O2(g)", "rev-vdW-DF2": [2.22, 2.22, -6.6, -2.6, 0.2], "r²SCAN+rVV10": [2.15, 2.15, -5.9, -2.0, 0.7], "optB88-vdW": [2.24, 2.24, -6.9, -2.8, 0.0], "RPBE": [1.64, 1.64, -0.4, 2.5, 4.5], "log10_prefactor": 16.9}], "acac*": [{"step": "acac* → CH3C(O)CHC(CH2)O* + H*", "values": "as above"}, {"step": "acac* + O* → CH3C(O)CHC(CH2)O* + OH*", "rev-vdW-DF2": [-0.33, 0.9, 3.1, 4.5, 5.5], "r²SCAN+rVV10": [-0.44, 0.91, 3.0, 4.4, 5.5], "optB88-vdW": [-0.28, 0.94, 2.7, 4.2, 5.2], "RPBE": [-0.1, 1.2, -0.2, 1.8, 3.3], "bonds_at_the_saddle": "C–H 1.47 Å, H–O 1.16 Å", "log10_prefactor": 12.4}]}, "the_precursor_alone": {"about": "One dose and purge of the precursor on the clean face at 400 °C, in rev-vdW-DF2's simulation.", "gases_given_off_less_taken_up_per_nm2": {"H2(g)": 9.9, "CO(g)": 5.7, "Rh(acac)3(g)": -0.94}, "left_on_each_nm2": {"C*": 4.1, "C2*": 2.2}, "one_of_its_routes": "Rh(acac)3(g) → Rh(s) + 6 CO(g) + 21/2 H2(g) + 9 C*", "steps": [{"step": "Rh(acac)3(g) → Rh(acac)3*", "values": "as above"}, {"step": "Rh(acac)3* → Rh(CH3C(O)CHC(CH2)O)(acac)2* + H*", "values": "as above"}, {"step": "Rh(CH3C(O)CHC(CH2)O)(acac)2* → Rh(acac)2* + CH3C(O)CHC(CH2)O*", "values": "as above"}, {"step": "Rh(acac)2* → Rh(acac)* + acac*", "values": "as above"}, {"step": "Rh(acac)* → Rh(CH3C(O)CHC(CH2)O)* + H*", "values": "as above"}, {"step": "Rh(CH3C(O)CHC(CH2)O)* → Rh* + CH3C(O)CHC(CH2)O*", "values": "as above"}, {"step": "acac* → CH3C(O)CHC(CH2)O* + H*", "values": "as above"}, {"step": "CH3C(O)CHC(CH2)O* → CH2C(O)CHC(CH2)O* + H*", "times": "3", "values": "as above"}, {"step": "CH2C(O)CHC(CH2)O* → CH2C(O)CHC(CH)O* + H*", "times": "3", "values": "as above"}, {"step": "CH2C(O)CHC(CH)O* → CH2C(O)CHC(C)O* + H*", "times": "3", "values": "as above"}, {"step": "CH2C(O)CHC(C)O* → CHC(O)CHC(C)O* + H*", "times": "3", "values": "as above"}, {"step": "CHC(O)CHC(C)O* → CC(O)CHC(C)O* + H*", "times": "3", "values": "as above"}, {"step": "CC(O)CHC(C)O* → CHC(C)O* + CCO*", "times": "3", "values": "as above"}, {"step": "CHC(C)O* → CCO* + CH*", "times": "3", "values": "as above"}, {"step": "CCO* → CO* + C*", "times": "6", "values": "as above"}, {"step": "CO* → CO(g)", "times": "6", "rev-vdW-DF2": [2.17, 2.17, -6.7, -2.8, -0.1], "r²SCAN+rVV10": [2.37, 2.37, -8.8, -4.5, -1.6], "optB88-vdW": [2.11, 2.11, -6.1, -2.3, 0.3], "RPBE": [1.76, 1.76, -2.3, 0.9, 3.0], "log10_prefactor": 16.3}, {"step": "CH* → C* + H*", "times": "3", "values": "as above"}, {"step": "2 H* → H2*, with no saddle by assumption", "times": "21/2", "note": "Many starts of H2* fell apart as they relaxed on the learned potential PET-MAD, so the simulation lets it split and rejoin with no saddle, beside any path that has one. DFT didn't test that.", "reaction_energy_eV": {"rev-vdW-DF2": 0.54, "r²SCAN+rVV10": 0.6, "optB88-vdW": 0.52, "RPBE": 0.48}}, {"step": "H2* → H2(g)", "times": "21/2", "rev-vdW-DF2": [0.59, 0.59, 8.3, 9.3, 10.0], "r²SCAN+rVV10": [0.75, 0.75, 6.5, 7.8, 8.7], "optB88-vdW": [0.52, 0.52, 9.0, 9.8, 10.4], "RPBE": [0.38, 0.38, 10.5, 11.1, 11.5], "log10_prefactor": 14.4}, {"step": "Rh* → Rh(s)", "values": "as above"}]}, "by_thermodynamics": {"about": "Each reactant's most favourable overall reaction by itself or with the film, whatever its rate, among the calculated solids and this network's gases, by rev-vdW-DF2's free energy at 300 °C.", "Rh(acac)3": {"reaction": "Rh(acac)3(g) → Rh(s) + 27/4 C(s) + 3 CO2(g) + 21/4 CH4(g)", "electronic energy, and free energy at 200, 300 and 400 °C with each gas at 1 bar, in eV": {"rev-vdW-DF2": [-4.12, -9.22, -10.18, -11.11], "r²SCAN+rVV10": [-3.84, -8.94, -9.89, -10.83], "optB88-vdW": [-4.01, -9.11, -10.07, -11.0], "RPBE": [-4.95, -10.05, -11.01, -11.94]}, "agreement": "The functionals agree on the sign at 300 °C, where they differ by up to 1.12 eV, or 11% of its mean size."}, "O2": {"reaction": "Rh(s) + O2(g) → RhO2(s)", "electronic energy, and free energy at 200, 300 and 400 °C with each gas at 1 bar, in eV": {"rev-vdW-DF2": [-2.83, -1.84, -1.65, -1.45], "r²SCAN+rVV10": [-3.03, -2.04, -1.85, -1.66], "optB88-vdW": [-3.05, -2.07, -1.87, -1.68], "RPBE": [-1.83, -0.85, -0.65, -0.46]}, "agreement": "The functionals agree on the sign at 300 °C, where they differ by up to 1.22 eV, or 81% of its mean size."}}, "decomposition_in_the_gas": {"method": "Single points in Gaussian bases in our DFT code, on PBE0-D3(BJ) structures, for the single steps that a search with the learned potential OrbMol-v2 found likeliest. Saddles have transition-state theory's rates, and bonds that break without one a ceiling, from rejoining at every collision. The rates are for 10 Pa of the vapour in 100 Pa of N2, and are forward ones alone, so less is lost where the products rejoin. Surfaces, chains and routes of several steps aren't counted, and can be far faster. Against 5 measured rates of silanes' and aluminium alkyls' eliminations at high pressure, the rates were off by a mean factor of 18.1 in ωB97M-V, 19.8 in PBE0-D3(BJ) and 86.0 in r²SCAN-D4. As free-energy barriers, in ωB97M-V, 8 differences between them of over 0.2 eV (0.68 on average) were 29% off, and 100% had the right sign. So ωB97M-V missed our pass mark (tenfold, with differences under 50% off and 85% right in sign). No transition metal's rate was checked, nor the slowing at low pressure. These rates aren't in the simulation.", "Rh(acac)3": {"fastest_at_400_°C": "Rh(acac)3 → Rh(acac)2 + acac", "log10 of a ceiling on the calculated channels' forward rate per second at 200, 300 and 400 °C": {"ωB97M-V": [-8.3, -3.0, 0.8], "PBE0-D3(BJ)": [-8.3, -2.9, 0.8], "r²SCAN-D4": [-11.1, -5.8, -1.7], "ωB97M(2)": [-11.8, -5.9, -1.7]}}, "O2": {"fastest_at_400_°C": "O2 → 2 O", "log10 of a ceiling on the calculated channels' forward rate per second at 200, 300 and 400 °C": {"ωB97M-V": [-48.3, -38.7, -32.0], "PBE0-D3(BJ)": [-49.1, -39.4, -32.5], "r²SCAN-D4": [-51.4, -41.2, -34.1], "ωB97M(2)": [-47.9, -38.4, -31.7], "CCSD(T)": [-45.8, -36.6, -30.2]}}}}, "simulated_growth": {"about": "Simulated every 25 °C. Growth is the metal's atoms a nm² in the last cycle, and counts from 0.15. It's unlimited, as in chemical vapour deposition, if it's over 30 or if a dose of the precursor by itself still deposits over a quarter as much after 200 to 1,900 s of it, on the shared steps, which lack any traps or routes that this cycle's add. That deposit may then still be changing, by tenfold or more. What one reactant deposits otherwise is named at about that share, and etching is a net loss of the metal. Such rates assume an endless supply of gas. Self-limited growth needn't be saturated, since the cycle may clear the residues that stop a reactant by itself. A window is where growth is self-limited, the metal's share of the deposit is within 9 at.% of the film's, the precursor doesn't go on depositing with its residues, and no foreign solid is named. One is named only if it's favoured at the end of every dose (in unlimited growth, of the precursor's), among the elements and the incomplete set of compounds, nearly all binary, that were calculated. The face also has to hold over one atom a nm² of each of its foreign elements, even if only in whole ligands, so a solid may be favoured within a window too. Of several, the one that gains most for each of its atoms is named, though another may be more stable. Where the cycles swing, and no solid passes that test in all of them, one that passes it in over half of them is named. Wherever growth passed those tests as self-limited, up to five cycles were also run with the precursor's dose 100 times as long, and likewise with that of any co-reactant with Al or Zn. The precursor's part of a deposit is its metal, and that co-reactant's is all the rest. Unless that part was then under 4.5 atoms a nm², or under 7.5 times the usual growth, whole runs followed with the dose 10 and 100 times as long, and one that swings gives its mean. A rise from one length to the next is steep if each usual dose's length adds over 0.15 atoms a nm², and over a quarter of the usual growth. Growth doesn't count as self-limited where that part passes 45 atoms a nm² (80 for the precursor on a metal, with a co-reactant of Si or B, or with one of Al or Zn where the precursor alone deposits under 0.15) with or after a steep rise, even if it then levels off. Where the hundredfold dose gave under 45, but over 13.5 and over 22.5 times the usual growth, a dose 1,000 times as long was run too, which counts only if its own rise is steep. All those runs start from the clean face, which a longer dose can poison sooner, so a rise can be missed. The amounts are given up to 400 °C, and not for the further runs. All four functionals put every checked deposition from a halide, a carbonyl or RuO4 too far uphill, by about half of its enthalpy's mean size, so a lack of growth, or etching, may be false even where they agree.", "doubt": "In the model all sites are alike, and each fragment and top has the best place that was found, so on this face every site can act as the step's edge, and the terraces have no paths of their own. The precursor's carbon has no sink in the model's main runs, so any that stays shuts the face, and limits the growth by assumption. A lack of deposition by the precursor alone, or a window's upper end, is therefore no sign that it's stable. In the other limit, if its carbon can also become graphite with no barrier, which may be too easy, the precursor alone first goes on depositing at 200 °C in rev-vdW-DF2. Only bare C atoms and chains become graphite, so any other fragments can jam the face, and delay that by over 100 K. RhO2 leaves as fast as its vapour pressure in the model allows at 350 to 425 °C in RPBE. That rate is an upper bound, and the pressure can be several powers of ten off, so any etching, onset or end of growth there is unsure. Up to 400 °C the film is etched as RhO2 in only some functionals (375 to 400 °C in RPBE), so that may be their error. At 375 °C that gas's vapour pressure is about 1e-17 Pa in rev-vdW-DF2, 1e-23 Pa in r²SCAN+rVV10, 1e-18 Pa in optB88-vdW and 1e-5 Pa in RPBE. In rev-vdW-DF2 at 75 to 150 and 325 to 650 °C the cycles leave over 1.5 units of adsorbed oxide on each nm². It's crowded by its footprint, a rough rule on which the growth can depend strongly. Near or below the simulated amounts of C* and O*, DFT's layers rebuild the face or react, so their saturation is unsure, and a real face may go on reacting. Whether rev-vdW-DF2 has a window rests on which adsorbates are assumed to crowd each other.", "rev-vdW-DF2": {"outcomes": {"50 °C": "no growth of Rh, with solid RhO2 favoured", "75 °C": "no growth of Rh", "100 °C": "self-limited growth", "125 °C": "self-limited growth, with solid C favoured", "150 to 650 °C": "self-limited growth"}, "°C": [100, 150, 200, 250, 300, 350, 400], "Rh in a cycle": [0.3, 0.99, 1.1, 1.6, 1.8, 1.3, 1.2], "Rh from the precursor alone, with no sink for its carbon": [0, 0, 0, 0, 0, 0, 0], "Rh from the precursor alone, if its residues can form solids, and its carbon graphite, with no barrier": [0, 0.0054, 0.21, 2.3, 20, 140, 690], "C left in broken ligands by its first dose": [12, 12, 9.3, 9.0, 9.2, 8.9, 8.5], "at_75_°C_where_the_cycles_give_no_growth": {"left_on_each_nm2": {"RhO2*": 3.9, "CC(O)CHC(C)O*": 2.1, "O2*": 0.86, "CHC(C)O*": 0.79}, "most_limiting_step": "CC(O)CHC(C)O* → CHC(C)O* + CCO*, in the dose and purge of Rh(acac)3. Its barrier on the bare face is 1.38 eV. Made ten times faster both ways, it raises the growth a few cycles later from 0.05 to 0.16, the most of 26 tried that pile up no residue. Over the last 20 of 200 more cycles the mean growth is 0.16 with that haste, and 0.05 without."}}, "r²SCAN+rVV10": {"outcomes": {"50 to 100 °C": "no growth of Rh, with solid Rh2O3 favoured", "125 to 150 °C": "no growth of Rh", "175 to 650 °C": "self-limited growth"}, "°C": [100, 150, 200, 250, 300, 350, 400], "Rh in a cycle": [0, 0.14, 0.97, 1.1, 1.7, 1.8, 1.7], "Rh from the precursor alone, with no sink for its carbon": [0, 0, 0, 0, 0, 0, 0], "Rh from the precursor alone, if its residues can form solids, and its carbon graphite, with no barrier": [0, 0, 0.02, 0.38, 6.3, 69, 460], "C left in broken ligands by its first dose": [13, 13, 11, 9.3, 9.4, 9.5, 9.5], "at_150_°C_where_the_cycles_give_no_growth": {"left_on_each_nm2": {"O*": 6.0, "CC(O)CHC(C)O*": 2.4, "RhO2*": 2.0}, "most_limiting_step": "CC(O)CHC(C)O* → CHC(C)O* + CCO*, in the dose and purge of Rh(acac)3. Its barrier on the bare face is 1.60 eV. Made ten times faster both ways, it raises the growth a few cycles later from 0.14 to 0.84, the most of 23 tried that pile up no residue. Over the last 20 of 200 more cycles the mean growth is 0.84 with that haste, and 0.14 without."}}, "optB88-vdW": {"outcomes": {"50 °C": "no growth of Rh, with solid RhO2 favoured", "75 °C": "no growth of Rh, with solid C favoured", "100 °C": "self-limited growth, with solid C favoured", "125 to 650 °C": "self-limited growth"}, "°C": [100, 150, 200, 250, 300, 350, 400], "Rh in a cycle": [0.82, 1.2, 1.2, 1.8, 1.9, 1.6, 1.4], "Rh from the precursor alone, with no sink for its carbon": [0, 0, 0, 0, 0, 0, 0], "Rh from the precursor alone, if its residues can form solids, and its carbon graphite, with no barrier": [0, 0.016, 0.3, 3.2, 31, 210, 1100], "where_the_layer_swings_from_cycle_to_cycle_so_that_the_last_ones'_mean_is_given": "100 °C", "C left in broken ligands by its first dose": [13, 12, 9.1, 9.0, 9.1, 8.8, 8.3], "at_75_°C_where_the_cycles_give_no_growth": {"left_on_each_nm2": {"RhO2*": 4.1, "CHC(C)O*": 3.1, "CO*": 1.5, "CC(O)CHC(C)O*": 0.51}, "most_limiting_step": "O2* → 2 O*, in the dose and purge of O2. Its barrier on the bare face is 0.20 eV. Made ten times faster both ways, it raises the growth a few cycles later from 0.11 to 0.23, the most of 24 tried that pile up no residue. Over the last 20 of 200 more cycles the mean growth is 0.24 with that haste, and 0.11 without."}}, "RPBE": {"outcomes": {"50 to 100 °C": "no growth of Rh", "125 to 300 °C": "no growth of Rh, with solid RhO2 favoured", "325 to 350 °C": "no growth of Rh", "375 to 650 °C": "etching"}, "°C": [100, 150, 200, 250, 300, 350, 400], "Rh in a cycle": [0, 0, 0, 0, 0, -0.07, -1.9], "Rh from the precursor alone, with no sink for its carbon": [0, 0, 0, 0, 0, 0, 0], "Rh from the precursor alone, if its residues can form solids, and its carbon graphite, with no barrier": [0, 0, 0, 0, 0, 0, 0], "C left in broken ligands by its first dose": [0, 0, 0, 0, 0, 0, 0], "at_350_°C_where_the_cycles_give_no_growth": {"left_on_each_nm2": {"RhO2*": 4.2, "O*": 0.12}}}, "rev-vdW-DF2, if every adsorbate crowds every other": {"50 to 75 °C": "no growth of Rh, with solid C favoured", "100 to 375 °C": "no growth of Rh, with solid RhO2 favoured", "400 to 625 °C": "no growth of Rh", "650 °C": "self-limited growth"}}, "one_simulated_cycle": {"about": "Cycle 3 of rev-vdW-DF2's simulation at 275 °C, on each nm². Only the largest amounts are given.", "doses": [{"dose": "Rh(acac)3", "gases_given_off_less_taken_up": {"CO(g)": 14, "H2O(g)": 10, "H2(g)": 8.5, "CO2(g)": 4.0, "Rh(acac)3(g)": -1.8}, "left_after_its_purge": {"C*": 7.8, "C2*": 0.66}}, {"dose": "O2", "gases_given_off_less_taken_up": {"O2(g)": -20, "CO2(g)": 9.1}, "left_after_its_purge": {"O*": 21, "RhO2*": 0.22}}]}, "simulated_window_up_to_400_°C": {"rev-vdW-DF2": "100 and 150 to 400 °C", "r²SCAN+rVV10": "175 to 400 °C", "optB88-vdW": "125 to 400 °C", "RPBE": "none", "agreement": "The functionals disagree on whether there is one.", "rev-vdW-DF2, if every adsorbate crowds every other": "none", "what the precursor's own deposition leaves of each window if its carbon can also become graphite with no barrier": {"rev-vdW-DF2": "100 and 150 to 200 °C", "r²SCAN+rVV10": "175 to 225 °C", "optB88-vdW": "125 to 175 °C"}, "caveat": "Within rev-vdW-DF2's window, a long dose of the precursor by itself favours solid C. It might go on decomposing on that solid, which the model can't show, so a real window may end far lower.", "solids_within_a_cycle": "At 275 °C rev-vdW-DF2 favours solid C after Rh(acac)3, by 0.66 eV an atom; and RhO2 after O2, by 0.46 eV an atom. The model keeps such atoms on top, for another dose to remove, so a real film may be less pure, or that solid.", "self-limited growth, without the window's other conditions": {"rev-vdW-DF2": "100 to 400 °C", "r²SCAN+rVV10": "175 to 400 °C", "optB88-vdW": "100 to 400 °C", "RPBE": "none"}}}